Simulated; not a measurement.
{"formula": "Hf2Cu2Zn", "space_group": "P4/mbm", "property": "Bader charges", "method": {"name": "r²SCAN, with Bader's analysis of the density", "program": "our DFT code", "known_error": "In our tests on over 100 crystals, our DFT code's and VASP's mean charges of an element differed by 0.01 e in the median, and by about 0.3 e at most, in perchlorates, where our DFT code's match a calculation with all the electrons."}, "notes": ["A Bader charge is not an oxidation state: in a salt it's usually smaller, and in an alloy it also counts how the atoms share the space.", "Our own script averages the atoms' charges, and gives any maximum of the density on a bond between two like atoms of a non-metal or metalloid to those atoms.", "Electrons between the atoms, as in an electride, count as an atom's unless the density has a maximum there.", "The values leave out spin–orbit coupling."], "values": {"mean_charges_e": {"Hf": 1.55, "Cu": -1.31, "Zn": -0.48}, "mean_basin_volumes_Å3": {"Hf": 14.7, "Cu": 17.3, "Zn": 17.9}}, "structure": {"cell": {"a": 6.828, "c": 3.514}, "sites": [["Hf", "4g", 0.1702, 0.6702, 0], ["Cu", "4h", 0.3726, 0.8726, 0.5], ["Zn", "2b", 0, 0, 0.5]], "relaxed_in": "r²SCAN", "starting_structure": "a calculated one from the Alexandria database"}, "ground_state": {"method": "r²SCAN", "program": "our DFT code", "energy_above_hull_meV_per_atom": 43, "magnetic_order": "none"}, "run_times": {"this_property": ["Our DFT code, r²SCAN single point with Bader charges (10 atoms, 500 k-points): 78 s on 4 vCPUs (Intel Xeon)."]}}